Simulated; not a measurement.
{"formula": "LaYRhPd", "space_group": "Amm2", "property": "relaxed structure and formation energy", "method": {"name": "r²SCAN", "program": "dft", "known_error": "On alloys and other crystals with few anions or none in our tests, it missed measured formation enthalpies by 0.05 eV per atom and volumes by 1.5% on average. Its competing phases and elements may have used any of our builds. Put on one zero, their energies agreed within 0.13 meV per atom in nine of ten, but about one magnetic run in fifty ended in another state."}, "notes": ["A learned potential took the relaxation's first steps, and DFT finished it. No distortion of lower symmetry was looked for, except any that an order of spins or orbitals brings, so the crystal may be unstable against one.", "The hull is built from a list of measured and predicted phases of these elements, in the same method. Most of those were relaxed by a learned potential and then loosely by DFT, which in a few left the potential's cell as it was.", "In our tests the cohesive energies of 22 transition metals missed by 0.4 eV per atom on average, and a compound carries its elements' errors in proportion.", "The states at the Fermi level are averaged over about 0.1 eV.", "Our list of phases has no other structure of this formula, so none was compared."], "values": {"formation_energy_eV_per_atom": -0.835, "energy_above_hull_meV_per_atom": 31, "cohesive_energy_eV_per_atom": 5.23, "band_gap_eV": 0.0, "states_at_fermi_level_per_eV_per_atom": 0.6, "unenhanced_sommerfeld_coefficient_mJ_per_K2_per_mol_of_atoms": 1.42, "density_g_per_cm3": 7.88, "volume_Å3_per_atom": 23.03, "magnetic_order": "none", "dimensions_of_bonding": 3, "is_polar": true, "nearest_neighbours_Å": {"La–Rh": 2.71, "Rh–Pd": 2.95, "Y–Pd": 2.97}, "neighbours": {"La": "3 Rh (1 at 2.71 and 2 at 3.22 Å), 4 Pd at 3.05 Å, 6 Y (2 at 3.74 and 4 at 3.77 Å) and 2 La at 3.84 Å", "Y": "3 Pd (2 at 2.97 and 1 at 3.03 Å), 4 Rh at 2.99 Å and 6 La (2 at 3.74 and 4 at 3.77 Å)", "Rh": "3 La (1 at 2.71 and 2 at 3.22 Å), 2 Pd at 2.95 Å and 4 Y at 2.99 Å", "Pd": "2 Rh at 2.95 Å, 3 Y (2 at 2.97 and 1 at 3.03 Å) and 4 La at 3.05 Å"}, "shortest_distances_of_other_pairs_Å": {"Y–Y": 3.84, "Rh–Rh": 3.84, "Pd–Pd": 3.84}, "lowest_mixture_of_other_formulas": [{"formula": "YPd", "space_group": "Cmcm", "share_of_atoms": 0.5, "formation_energy_eV_per_atom": -0.921, "structure_is_from": "the Materials Project"}, {"formula": "LaRh", "space_group": "P6_3/mmc", "share_of_atoms": 0.5, "formation_energy_eV_per_atom": -0.812, "structure_is_from": "Alexandria"}], "energy_above_that_mixture_meV_per_atom": 31}, "structure": {"cell": {"a": 4.53, "b": 3.839, "c": 10.593}, "sites": [["La", "2a", 0, 0, 0], ["Y", "2b", 0.5, 0, 0.2806], ["Rh", "2a", 0, 0, 0.7441], ["Pd", "2b", 0.5, 0, 0.5663]], "relaxed_in": "r²SCAN", "before_relaxation": {"source": "a calculated one from the Alexandria database", "space_group": "Amm2", "cell": {"a": 4.571, "b": 3.823, "c": 10.665}, "sites": [["La", "2a", 0, 0, 0], ["Y", "2b", 0.5, 0, 0.2793], ["Rh", "2a", 0, 0, 0.7397], ["Pd", "2b", 0.5, 0, 0.5625]]}}, "notes_on_the_results": {"notes": ["The formation energy is relative to double hcp La, hcp Y (ferromagnetic in r²SCAN, unlike the real metal; the moments lower that metal by about 40 meV per Y atom), fcc Rh and fcc Pd (ferromagnetic in r²SCAN, unlike the real metal; the moments lower that metal by about 10 meV per Pd atom).", "No lower state came from starting with parallel or opposed spins."]}, "run_times": {"relaxation_and_ground_state": ["The learned potential PET-MAD, first guess at the structure, which DFT may not use (4 atoms): 12 s on 4 vCPUs (AMD EPYC).", "r²SCAN single point, 10 runs: from 9 s (4 atoms, 420 k-points, light settings) to 39 s (8 atoms, 192 k-points, spin-polarised, light settings) on 4 vCPUs (AMD EPYC), summing to 3.3 min.", "r²SCAN relaxation (4 atoms, 420 k-points, 7 steps): 25 s on 4 vCPUs (AMD EPYC).", "r²SCAN relaxation (4 atoms, 2,352 k-points, 7 steps): 31 s on 16 vCPUs (AMD EPYC).", "r²SCAN single point with band energies (4 atoms, 480 k-points, bands at 418 k-points): 24 s on 4 vCPUs (AMD EPYC).", "Together these used 26 vCPU-minutes."]}}